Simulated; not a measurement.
{"formula": "Mn3Fe", "space_group": "P2_1/m", "property": "altermagnetism and spin splitting", "method": {"name": "r²SCAN", "program": "dft", "known_error": "Its classing of a given order agreed with a second analysis for all 137 antiferromagnets in our tests, so it is as sure as the calculated order and structure."}, "notes": ["The remaining notes are on the crystal's structure and ground state.", "r²SCAN puts the magnetic metals Cr, Fe and Co too low in energy beside many of their compounds, so one that has been made can seem unstable, most of all where that element is among its competing phases.", "A non-collinear magnetic order, of which none was calculated, may be lower.", "r²SCAN can give a metal moments that are too large, or that the real one lacks, and can choose the wrong order.", "r²SCAN's large moments on Mn made several metals' volumes over 5% too large in our tests."], "structure": {"cell": {"a": 4.716, "b": 4.331, "c": 5.147, "beta": 96.24}, "sites": [["Mn", "2e", 0.1341, 0.25, 0.2111], ["Mn", "2e", 0.64, 0.25, 0.4671], ["Mn", "2e", 0.6422, 0.25, 0.9658], ["Fe", "2e", 0.1337, 0.25, 0.7014]], "relaxed_in": "r²SCAN", "starting_structure": "a calculated one from the Alexandria database"}, "values": {"is_altermagnet": false, "largest_spin_moment_within_a_sphere_μB": 3.48}, "ground_state": {"method": "r²SCAN", "program": "dft", "energy_above_hull_meV_per_atom": 72, "magnetic_order": "antiferromagnetic"}, "notes_on_the_results": {"notes": ["In the calculated order, spins are opposed in all of the Mn1–Mn3 pairs at 2.52 Å and in none of the Fe–Mn1 pairs at 2.52 Å. An element's sites are numbered as they come in the structure. The real crystal's pattern can be another.", "It isn't an altermagnet, since a translation takes one spin's atoms to the other's, which makes the two spins' bands the same at every k-point. None of the orders that were searched is one.", "The remaining notes are on the crystal's structure and ground state.", "The crystal's relaxation began in space group Pmmn with 8 atoms in the primitive cell, and didn't keep that symmetry.", "Another structure of this formula, one built by analogy with a form of FeNi₃, in space group P4/mmm, lies 23 meV per atom below the crystal."]}}